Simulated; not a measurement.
{"formula": "VCr2C", "space_group": "Cmcm", "property": "phonon spectrum", "method": {"name": "harmonic phonons by finite displacements in r²SCAN", "program": "The DFT code for the forces and phonopy 4.13 for the interpolation, with our own scripts for the force constants and sums", "known_error": "In our tests on crystals that r²SCAN makes metals without moments, the entropy at 298 K was typically 2% from the measured one and at worst 13% too low (13 crystals), the highest optical frequency at Γ, without any longitudinal shift, typically 4% and at worst 14% (14), and the zone's boundary wasn't tested."}, "notes": ["The force constants are from frozen waves at 14 distinct wavevectors, on a superlattice that is at least 11 Å across.", "The electrons are smeared by 0.15 eV, which weakens any anomaly that comes from the Fermi surface.", "The sums over the modes are given whether or not the crystal survives to each temperature, and leave out anharmonicity, thermal expansion and the electrons' part.", "The k-points can move a metal's low modes far: in our tests a denser mesh raised one by half in one metal, and made a large imaginary one real in another.", "An instability that the Fermi surface causes between the calculated wavevectors could be missed, as could a weak one to a uniform strain.", "The Debye temperature is that of a Debye spectrum with the same mean frequency, and can lie far from the usual one, which rests on the sound waves.", "The dispersion's lines are in the reciprocal axes of the conventional cell, and run from Γ up to the wave that doubles the primitive cell. A point with * is interpolated, which is least sure for the lowest branches, and can make a real mode imaginary.", "Wavevectors q are in the reciprocal axes of the conventional cell. After ≡ comes the shortest equivalent one.", "The remaining notes are on the crystal's structure and ground state.", "r²SCAN puts the magnetic metals Cr, Fe and Co too low in energy beside many of their compounds, so one that has been made can seem unstable, most of all where that element is among its competing phases."], "values": {"has_imaginary_modes": false, "highest_frequency_cm-1": 683, "optical_frequencies_at_gamma_cm-1": [198, 217, 223, 224, 237, 247, 264, 268, 274, 286, 295, 323, 324, 328, 371, 427, 482, 569, 576, 595, 628], "frequencies_at_zone_boundary_cm-1": {"q = (1, 0, 0) ≡ (0, 1, 0)": [95, 159, 175, 181, 184, 190, 196, 202, 234, 236, 257, 278, 295, 303, 312, 322, 333, 350, 461, 475, 575, 580, 589, 621], "q = (0, 0, 1/2)": [123, 123, 128, 128, 187, 187, 228, 228, 266, 266, 270, 270, 306, 306, 313, 313, 342, 342, 450, 450, 583, 583, 606, 606], "q = (1, 0, 1/2) ≡ (0, 1, 1/2)": [146, 146, 173, 173, 198, 198, 199, 199, 232, 232, 282, 282, 285, 285, 323, 323, 344, 344, 461, 461, 582, 582, 598, 598], "q = (1/2, 1/2, 0)": [166, 175, 203, 210, 241, 243, 246, 254, 270, 271, 289, 309, 315, 326, 334, 342, 356, 366, 413, 417, 587, 587, 679, 683], "q = (1/2, 1/2, 1/2)": [186, 186, 194, 194, 232, 232, 252, 252, 283, 283, 299, 299, 315, 315, 344, 344, 350, 350, 424, 424, 585, 585, 678, 678]}, "dispersion_cm-1": {"(ζ, 0, 0)": {"ζ = 0": [0, 0, 0, 198, 217, 223, 224, 237, 247, 264, 268, 274, 286, 295, 323, 324, 328, 371, 427, 482, 569, 576, 595, 628], "ζ = 1/4*": [134, 148, 191, 203, 218, 227, 243, 246, 251, 284, 286, 290, 296, 314, 318, 329, 336, 360, 419, 452, 574, 603, 632, 636], "ζ = 1/2": [171, 186, 189, 201, 234, 250, 250, 250, 267, 277, 301, 307, 313, 318, 336, 340, 358, 366, 407, 424, 585, 590, 680, 682], "ζ = 3/4*": [134, 183, 186, 186, 206, 211, 215, 245, 269, 272, 278, 291, 292, 305, 307, 337, 347, 362, 434, 455, 576, 604, 633, 639], "ζ = 1": [95, 159, 175, 181, 184, 190, 196, 202, 234, 236, 257, 278, 295, 303, 312, 322, 333, 350, 461, 475, 575, 580, 589, 621]}, "(0, ζ, 0)": {"ζ = 0": [0, 0, 0, 198, 217, 223, 224, 237, 247, 264, 268, 274, 286, 295, 323, 324, 328, 371, 427, 482, 569, 576, 595, 628], "ζ = 1/4*": [45, 51, 76, 186, 197, 211, 236, 240, 244, 251, 270, 276, 282, 301, 322, 322, 330, 368, 431, 479, 570, 577, 595, 627], "ζ = 1/2": [84, 97, 146, 159, 189, 196, 227, 228, 234, 245, 253, 276, 298, 307, 316, 322, 330, 360, 442, 474, 572, 579, 592, 624], "ζ = 3/4*": [97, 137, 161, 173, 193, 194, 210, 212, 234, 237, 241, 278, 302, 308, 310, 326, 327, 353, 455, 474, 574, 580, 590, 622], "ζ = 1": [95, 159, 175, 181, 184, 190, 196, 202, 234, 236, 257, 278, 295, 303, 312, 322, 333, 350, 461, 475, 575, 580, 589, 621]}, "(0, 0, ζ)": {"ζ = 0": [0, 0, 0, 198, 217, 223, 224, 237, 247, 264, 268, 274, 286, 295, 323, 324, 328, 371, 427, 482, 569, 576, 595, 628], "ζ = 1/8*": [30, 33, 54, 194, 204, 217, 229, 239, 245, 268, 274, 274, 285, 294, 324, 324, 327, 369, 428, 479, 573, 576, 594, 627], "ζ = 1/4*": [61, 66, 105, 180, 181, 215, 222, 241, 252, 266, 273, 283, 290, 293, 322, 323, 327, 362, 432, 472, 577, 582, 591, 623], "ζ = 3/8*": [92, 98, 146, 156, 158, 208, 224, 235, 261, 265, 270, 276, 297, 303, 315, 320, 333, 352, 439, 462, 580, 587, 594, 616], "ζ = 1/2": [123, 123, 128, 128, 187, 187, 228, 228, 266, 266, 270, 270, 306, 306, 313, 313, 342, 342, 450, 450, 583, 583, 606, 606]}}, "density_of_states": {"bin_width_cm-1": 40, "percent_of_modes": [0, 0, 2, 4, 11, 12, 14, 16, 14, 1, 5, 4, 0, 0, 8, 4, 4, 0]}, "mean_frequency_cm-1": 332, "mean_frequency_by_element_cm-1": {"V": 233, "Cr": 287, "C": 520}, "debye_temperature_of_the_mean_frequency_K": 636, "widest_gap_cm-1": 87, "branch_groups": [{"branches": 18, "range_cm-1": [0, 371], "kinetic_energy_percent": {"Cr": 62, "V": 33}}, {"branches": 2, "range_cm-1": [407, 482], "kinetic_energy_percent": {"C": 73, "Cr": 26}}, {"branches": 4, "range_cm-1": [569, 683], "kinetic_energy_percent": {"C": 91}}], "zero_point_energy_meV_per_atom": 61.7, "vibrational_free_energy_meV_per_atom": {"50 K": 62, "100 K": 61, "200 K": 53, "298 K": 38, "600 K": -46, "1000 K": -213}, "vibrational_entropy_J_per_K_mol_atoms": {"50 K": 0.4, "100 K": 3.1, "200 K": 11.2, "298 K": 18.4, "600 K": 33.8, "1000 K": 46.1}, "isochoric_heat_capacity_J_per_K_mol_atoms": {"50 K": 1.4, "100 K": 7.3, "200 K": 16.0, "298 K": 19.9, "600 K": 23.5, "1000 K": 24.4}, "isochoric_specific_heat_at_298_K_J_per_g_K": 0.478, "mean_on_site_force_constant_N_per_m": {"V": 176, "Cr": 276, "C": 204}, "rms_displacement_along_one_axis_at_298_K_Å": {"V": 0.062, "Cr": 0.052, "C": 0.067}, "rms_displacement_along_one_axis_at_0_K_Å": {"V": 0.04, "Cr": 0.036, "C": 0.055}, "rms_displacement_by_axis_at_298_K_Å": {"V": {"a": 0.053, "b": 0.063, "c": 0.068}, "Cr": {"a": 0.052, "b": 0.054, "c": 0.05}, "C": {"a": 0.058, "b": 0.078, "c": 0.063}}}, "structure": {"cell": {"a": 2.883, "b": 8.332, "c": 6.569}, "sites": [["V", "4c", 0, 0.0552, 0.25], ["Cr", "8f", 0, 0.3499, 0.0568], ["C", "4c", 0, 0.7604, 0.25]], "relaxed_in": "r²SCAN", "starting_structure": "a calculated one from the Alexandria database"}, "ground_state": {"method": "r²SCAN", "program": "dft", "energy_above_hull_meV_per_atom": 199, "magnetic_order": "none"}, "notes_on_the_results": {"notes": ["The zone's boundary is listed only where a wave doubles the cell. The softest mode there has 63% of its kinetic energy on V and 35% on Cr. V moves furthest."]}, "run_times": {"this_property": ["r²SCAN single point (8 atoms, 1,152 k-points): 30 s on 4 vCPUs (Intel Xeon).", "r²SCAN single point, 74 runs: from 17 s (8 atoms, 1,152 k-points) to 6.7 min (32 atoms, 288 k-points) on 16 vCPUs, summing to 3.3 h.", "phonopy, phonon spectrum and thermal properties from given force constants (8 atoms): 2 s on 4 vCPUs (AMD EPYC).", "phonopy, phonon density of states from given force constants (8 atoms): 1 s on 4 vCPUs (AMD EPYC).", "phonopy, phonon dispersion from given force constants (8 atoms): 1 s on 4 vCPUs (AMD EPYC).", "Together these used 53 vCPU-hours."]}}